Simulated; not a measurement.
{"formula": "Sr2LaPaP4", "space_group": "P2/m", "property": "electric field gradients and quadrupole couplings", "method": {"name": "r²SCAN+rVV10", "program": "dft", "known_error": "In our tests on 74 crystals, 83 quadrupole couplings of various elements lay typically 10% from the measured ones, and within 25% four times in five, though small ones can be far off."}, "notes": ["The gradients are for atoms at rest. Vzz is the tensor's principal value of largest size. A coupling is the size of eQVzz/h, for the isotope's tabulated quadrupole moment Q (Stone, IAEA, INDC(NDS)-0833, 2021). A site's number counts its element's sites in the structure's order.", "Spin–orbit coupling is left out, which can move the gradients at and beside Pa. In our tests it moved some heavy elements' by next to nothing, and Bi's in Bi₂Se₃ by over half.", "The remaining notes are on the crystal's structure and ground state.", "Few compounds of Pa have been made, so a missing competing phase is likelier than usual."], "caution": "The crystal's structure or ground state is in some doubt; see the notes after the results.", "structure": {"cell": {"a": 7.333, "b": 4.234, "c": 7.359, "beta": 109.23}, "sites": [["Sr", "1a", 0, 0, 0], ["Sr", "1e", 0.5, 0.5, 0], ["La", "1f", 0, 0.5, 0.5], ["Pa", "1g", 0.5, 0, 0.5], ["P", "2m", 0.2624, 0, 0.7228], ["P", "2n", 0.2766, 0.5, 0.2822]], "relaxed_in": "r²SCAN+rVV10", "starting_structure": "a calculated one from the Alexandria database"}, "values": {"sites": {"Sr1": {"Vzz_1e21_V_per_m2": -1.77, "asymmetry": 0.72, "isotope": "87Sr", "quadrupole_coupling_size_MHz": 13.0, "highest_NQR_line_MHz": 2.08}, "Sr2": {"Vzz_1e21_V_per_m2": -2.65, "asymmetry": 0.69, "isotope": "87Sr", "quadrupole_coupling_size_MHz": 19.5, "highest_NQR_line_MHz": 3.13}, "La": {"Vzz_1e21_V_per_m2": 5.8, "asymmetry": 0.57, "Vzz_axis": "at 48° to its shortest bond (to P)", "isotope": "139La", "quadrupole_coupling_size_MHz": 28.9, "highest_NQR_line_MHz": 5.98}, "Pa": {"Vzz_1e21_V_per_m2": null}, "P1": {"Vzz_1e21_V_per_m2": 0.73, "asymmetry": 0.21}, "P2": {"Vzz_1e21_V_per_m2": 0.84, "asymmetry": 0.69}}}, "ground_state": {"method": "r²SCAN+rVV10", "program": "dft", "energy_above_hull_meV_per_atom": 17, "magnetic_order": "none"}, "notes_on_the_results": {"notes": ["In 10²¹ V/m², Vzz comes out as +15.7 (asymmetry 0.60) at Pa. That isn't given as a value, since the f shell may be partly filled, and this calculation can't be relied on for which of its orbitals are filled.", "The remaining notes are on the crystal's structure and ground state.", "At its size, the gap in r²SCAN+rVV10 is typically 20 to 40% too narrow, by our tests, and can be under half the real one."]}, "run_times": {"this_property": ["r²SCAN+rVV10 single point with electric field gradients (8 atoms, 180 k-points): 41 s on 4 vCPUs (Intel Xeon)."]}}